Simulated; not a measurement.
{"fragment": "cyclo[C(CH2CH3)CH2CH2CH2CHCH]", "formula": "C8H13", "face": "Ru(10-11)", "about": "Part of a network of reactions for the thermal atomic layer deposition of Ru on itself. The slab was cut from the crystal at rev-vdW-DF2's lattice (a = 2.711, c = 4.276 Å), and is 6.5 Å thick, with its lowest 50% of atoms held. In rev-vdW-DF2 its surface energy is 10% above that of the lowest face that was tried, (0001). In rev-vdW-DF2's tests of this slab with Cl, CO and an adatom, a finer k-mesh than the energies' moved an energy of adsorption by up to 0.02 eV (1.0%), a wider cell (where the site was the same) by 0.008 eV (0.4%), and more held layers by 0.09 eV (4.8%), where the percentages are of those energies' mean size.", "method": "Plane-wave PAW DFT. rev-vdW-DF2 made the structures and vibrations, from starts that learned potentials proposed, and r²SCAN+rVV10, optB88-vdW and RPBE are single points on those structures. optB88-vdW is close kin to rev-vdW-DF2, so their agreement shows little, and RPBE has no dispersion, so it binds large fragments too weakly. A star marks what is adsorbed. Each fragment is alone in its cell on a clean face, where a film that grows is crowded and rough. Energies are electronic, with no zero-point energy unless they say so. The slab is Ru56, with its lowest 28 atoms held, in a cell of 0.93 nm² by 25 Å, with a dipole correction. Its k-mesh is 2×2 shifted for structures and 3×3 for energies, which are extrapolated from a Gaussian smearing of 0.2 eV. Each energy had a search for lower electronic states. rev-vdW-DF2's also tested for a magnet, and the other methods have spin only where it found one. Free molecules and solids were relaxed in rev-vdW-DF2 too, in cells and meshes of their own, and each method has one cutoff for them and the slab. Atoms count as bonded within 1.22 times the sum of their covalent radii plus 0.1 Å, and hollows of different stacking aren't told apart. Wavenumbers are with the slab held still, so by the reduced mass the stretch of a bond to one of its atoms is too low, by up to about half where that atom is much the lighter.", "search": "The learned potential PET-MAD relaxed 112 starts, which were made by docking it at random sites. It then tried 96 changes to the lowest. Another learned potential relaxed 144 more starts. DFT relaxed 5 of the proposed structures.", "known_errors": ["Against 9 binding energies of H, O and small molecules on Ru, Rh and Ir, derived from measurements, the mean absolute error was 0.33 eV (29% of the mean size) in rev-vdW-DF2, 0.49 (43%) in r²SCAN+rVV10, 0.33 (29%) in optB88-vdW and 0.29 (25%) in RPBE. In rev-vdW-DF2, all of them were too strong. RPBE's error is mostly that of NH₃ and two alkanes, which it binds too weakly or not at all. In rev-vdW-DF2, 7 differences between them of over 0.2 eV (0.61 on average) were 25% off, and 100% had the right sign. So rev-vdW-DF2 missed our pass mark (0.2 eV and 25%, with differences under 50% off and 85% right in sign). Trends between faces are barely tested. No measured case had a halogen, a precursor or a large ligand, or was on Mo or a compound.", "A random 75 early fragments were searched again, about three times as hard and from another seed. In rev-vdW-DF2 that found a state over 0.1 eV lower (3% of a mean formation energy) in 6 of them, by at most 0.8 eV. The larger ones among them had had about 50 to 65 starts on PET-MAD, where later ones have 112."], "first_starts_that_became_something_else_on_PET-MAD": {"cyclo[C(CH2CH3)CCHCH2CH2CH2]* + H*": 12, "cyclo[C(CH2CH3)CH2CH2CH2CCH]* + H*": 2, "[CH3][CH2][C]12[CH][CH]1[CH2][CH2][CH2]2*": 2}, "formation_energy_eV": {"reaction": "8 CH4(g) → cyclo[C(CH2CH3)CH2CH2CH2CHCH]* + 9.5 H2(g)", "rev-vdW-DF2": 4.67, "r²SCAN+rVV10": 5.18, "optB88-vdW": 4.81, "RPBE": 7.75, "range": "3.08 eV, 55% of their mean size (0.51 eV without RPBE)", "signs": "agree"}, "in_rev-vdW-DF2": {"bonded": "C to 1 Ru (×2); C to 2 Ru (×2); H to 1 Ru (×2)", "bonds_to_the_slab_Å": {"C8–Ru(s)": [2.17], "C9–Ru(s)": [2.18, 2.39], "C11–Ru(s)": [2.16, 2.37], "H12–Ru(s)": [2.01], "C13–Ru(s)": [2.41], "H15–Ru(s)": [1.9]}, "own_bonds_Å": {"C1–C5": 1.54, "C5–C8": 1.52, "C8–C9": 1.46, "C9–C11": 1.48, "C11–H12": 1.15, "C11–C13": 1.51, "C13–H15": 1.18, "C13–C16": 1.53, "C8–C19": 1.53, "C16–C19": 1.53}, "bader_charge_e": -0.38, "bader_charges_e": {"C1": 0.03, "C5": 0.04, "C8": -0.1, "C9": -0.21, "C11": -0.21, "C13": -0.02, "C16": 0.06, "C19": 0.04}, "work_function_eV": {"clean": 5.2, "with_it": 3.92}, "d_band_centre_of_the_bonded_atoms_when_clean_eV": -1.38, "largest_move_of_a_slab_atom_Å": 0.13, "wavenumbers_cm-1": "46 74 96 104 164 187 196 227 249 304 352 386 437 451 479 583 643 708 773 780 828 873 882 926 965 985 994 1023 1026 1043 1083 1108 1146 1155 1172 1198 1230 1255 1269 1278 1296 1313 1335 1351 1406 1413 1428 1443 1444 1505 2087 2452 2515 2716 2866 2918 2933 2936 2950 2972 2984 2997 3007", "poses_and_their_eV_above_it_on_the_structures_mesh": [["C to 1 Ru (×2); C to 2 Ru (×2); H to 1 Ru (×2)", 0.0], ["H to 1 Ru (×2); C to 1 Ru (×2); C to 2 Ru", 0.09], ["C to 1 Ru (×2); C to 2 Ru; H to 1 Ru", 0.1], ["C to 1 Ru (×2); C to 3 Ru; H to 1 Ru", 0.17], ["C to 1 Ru; C to 2 Ru (×2); H to 1 Ru (×2)", 0.21]], "structure_Å": "C1 0.00 0.00 4.08; H2 0.14 -1.03 4.43; H3 0.99 0.46 3.97; H4 -0.54 0.55 4.87; C5 -0.77 0.03 2.76; H6 -0.17 -0.55 2.01; H7 -1.74 -0.49 2.87; C8 -1.03 1.43 2.23; C9 0.09 2.17 1.66; H10 1.11 1.67 1.77; C11 0.11 3.65 1.62; H12 1.17 4.07 1.74; C13 -0.87 4.40 2.49; H14 -0.43 5.33 2.87; H15 -1.80 4.80 1.89; C16 -1.48 3.53 3.60; H17 -2.27 4.10 4.13; H18 -0.68 3.30 4.32; C19 -2.06 2.23 3.04; H20 -2.94 2.47 2.42; H21 -2.43 1.60 3.86; Ru(s) -1.28 1.56 0.09; Ru(s) 1.40 1.59 -0.25; Ru(s) 1.40 4.33 -0.24; Ru(s) -1.28 4.35 0.12"}, "run_times": ["a search for a fragment's poses with the learned potential PET-MAD (77 atoms): 636 s on 16 vCPUs (Intel Xeon).", "relaxations with a learned potential, and not DFT (77 atoms): 22 s on one shared H100.", "rev-vdW-DF2 relaxation of a slab, 6 runs (56 to 77 atoms): 27 to 692 s each on 16 vCPUs (AMD EPYC, Intel Xeon).", "rev-vdW-DF2 single point on a slab, with a search for lower electronic states, 4 runs (56 to 77 atoms): 19 to 386 s each on 16 vCPUs (AMD EPYC).", "r²SCAN+rVV10 single point on a slab, with a search for lower electronic states, 2 runs (56 to 77 atoms): 107 to 292 s each on 16 vCPUs (AMD EPYC, Intel Xeon).", "optB88-vdW single point on a slab, with a search for lower electronic states, 2 runs (56 to 77 atoms): 68 to 120 s each on 16 vCPUs (Intel Xeon).", "RPBE single point on a slab, with a search for lower electronic states, 2 runs (56 to 77 atoms): 29 to 44 s each on 16 vCPUs (AMD EPYC).", "rev-vdW-DF2 force constants of an adsorbate by finite differences in the DFT code, 4 runs (77 atoms): 324 to 675 s each on 16 vCPUs (AMD EPYC, Intel Xeon)."]}